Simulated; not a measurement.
{"formula": "RbHg3Cl7", "space_group": "C2/m", "property": "refractive index and optical absorption", "method": {"name": "r²SCAN+rVV10 by independent particles, moved to HSE06's gap, without excitons, local fields, phonons or spin–orbit coupling", "program": "dft", "known_error": "In our tests on 54 crystals with direct gaps over 1.2 eV, it missed the refractive index measured below the gap by 3% on average, while Abbe numbers were about a quarter too high, and absorption near the edge was often only half the measured."}, "notes": ["Local fields would lower the index and the absorption most for light polarised perpendicular to its layers. In our tests on four layered semiconductors, that index less the one within the layers was 0.2 to 0.6 too high, so a large birefringence may be half the real one, and a small one many times too small or of the wrong sign. If p, d or f levels of Hg form a band edge, spin–orbit coupling mixes them, which can brighten a weak or forbidden transition, though not one that parity forbids, and can shrink the spread between polarisations.", "The onsets share the error of HSE06's gap. In our tests on 150 semiconductors to which it gave 1 to 4 eV, HSE06 missed the measured gap by 0.3 eV on average, and was up to about 1 eV too narrow in ionic ones.", "The remaining notes are on the crystal's structure and ground state.", "The gap of a halide in r²SCAN+rVV10 is typically 25 to 35% too narrow, by our tests."], "values": {"refractive_index_at_long_wavelengths": 1.92, "electronic_permittivity": 3.68, "refractive_index_at_589_nm": 1.97, "refractive_index_at_589_nm_by_polarisation": {"at 42° from a": 1.82, "along b": 1.95, "at 36° from c": 2.14}, "birefringence_at_long_wavelengths": 0.294, "birefringence_at_589_nm": 0.327, "abbe_number": 23, "onset_of_direct_absorption_at_1_per_μm_eV": 3.72, "onset_above_band_gap_eV": 0.25, "onset_of_direct_absorption_at_10_per_μm_eV": 4.28, "direct_absorption_at_589_nm_per_μm": 0, "efficiency_of_an_ideal_solar_cell_0.5_μm_thick_by_direct_absorption_percent": 0.5}, "structure": {"cell": {"a": 8.682, "b": 10.779, "c": 6.401, "beta": 96.56}, "sites": [["Rb", "2a", 0, 0, 0], ["Hg", "2b", 0, 0.5, 0], ["Hg", "4h", 0, 0.2619, 0.5], ["Cl", "2c", 0, 0, 0.5], ["Cl", "4i", 0.3475, 0, 0.2788], ["Cl", "8j", 0.1612, 0.282, 0.2255]], "relaxed_in": "r²SCAN+rVV10", "starting_structure": "a calculated one from the Alexandria database"}, "ground_state": {"method": "r²SCAN+rVV10", "program": "dft", "energy_above_hull_meV_per_atom": 23, "magnetic_order": "none"}, "notes_on_the_results": {"notes": ["Every transition is moved up by 0.83 eV, which makes the least direct gap 3.57 eV, as in HSE06. The band gap in HSE06 is 3.47 eV, and without phonons nothing is absorbed between the two.", "The transition across r²SCAN+rVV10's least direct gap, at Γ, is weak: its Kane energy 2|p|²/m is 0.11 eV, as a mean over polarisations. The first transition at that point whose mean Kane energy is 1 eV or more lies 0.56 eV higher.", "Some polarisation reaches 1 per μm at 3.68 eV, and at 4.00 eV all of them do, a spread of 0.32 eV. The first polarisation lies along b and the last at 31° from c, 90° apart.", "Up to 11 eV, the mean ε₂, smoothed by 0.1 eV, has peaks of 1.5 at 4.5 eV, 2.4 at 5.1 eV and 5.5 at 7.4 eV."]}, "run_times": {"this_property": ["HSE06 single point with band energies (11 atoms, 36 k-points, bands at 5 k-points): 11 s on 16 vCPUs (AMD EPYC).", "r²SCAN+rVV10 single point with independent-particle optics (11 atoms, 60 k-points, 30-point k-mesh for the optics, 113 bands, k·p interpolation between the k-points): 39 s on 4 vCPUs (AMD EPYC).", "r²SCAN+rVV10 single point with independent-particle optics (11 atoms, 60 k-points, 1 k-point for the optics, 24 empty bands): 21 s on 4 vCPUs (AMD EPYC).", "Together these used 6.9 vCPU-minutes."]}}